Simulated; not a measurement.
{"formula": "NiPt2", "space_group": "P-3m1", "property": "electric field gradients and quadrupole couplings", "method": {"name": "r²SCAN", "program": "our DFT code", "known_error": "These runs use our DFT code's usual PAW data, as the ground state did."}, "notes": ["The gradients are for atoms at rest. Vzz is the tensor's principal value of largest size. A coupling is the size of eQVzz/h, for the isotope's tabulated quadrupole moment Q (Stone, IAEA, INDC(NDS)-0833, 2021).", "Spin–orbit coupling is left out, which can move the gradients at and beside Pt. In our tests it moved some heavy elements' by next to nothing, and Bi's in Bi₂Se₃ by over half.", "We haven't compared a gradient at Pt with measurement, so the known error doesn't cover it.", "The gradients are those of the magnetic state, whose order, uneven filling of the orbitals or slight distortion can give a site a gradient or an asymmetry that the structure's symmetry forbids. Where it makes a site's atoms differ, the largest is given. An NQR line leaves out the hyperfine field of that order, which would split it.", "The remaining notes are on the crystal's structure and ground state.", "r²SCAN can give a metal moments that are too large, or that the real one lacks, and can choose the wrong order."], "caution": "Some of these results are doubtful; see the notes after them.", "values": {"sites": {"Ni": {"Vzz_1e21_V_per_m2": -1.63, "asymmetry": 0.0, "isotope": "61Ni", "quadrupole_coupling_size_MHz": 6.4, "highest_NQR_line_MHz": 3.2}, "Pt": {"Vzz_1e21_V_per_m2": 7.09, "asymmetry": 0.0, "Vzz_axis": "along c"}}}, "structure": {"cell": {"a": 2.737, "c": 6.532}, "sites": [["Ni", "1a", 0, 0, 0], ["Pt", "2d", "1/3", "2/3", 0.3139]], "relaxed_in": "r²SCAN", "starting_structure": "a calculated one from the Alexandria database"}, "ground_state": {"method": "r²SCAN", "program": "our DFT code", "energy_above_hull_meV_per_atom": 0, "magnetic_order": "antiferromagnetic"}, "notes_on_the_results": {"notes": ["At Pt, a coarser mesh of k-points changes the gradient by 6%.", "By Löwdin's projections in our DFT code, Pt's d orbitals hold 9.00 electrons, and dxy + dx²−y² − (dxz + dyz)/2 − dz² is −0.08, with z along the axis of Vzz. These counts move charge from anions to cations, so they compare only between sites with like neighbours, and to about 0.03 electron. A positive imbalance makes Vzz more positive, but uneven p orbitals, which aren't counted, often outweigh it.", "The gradient at Pt is what is left of large parts that cancel.", "The gradient at Ni is less sure than the known error says. In our repeats of gradients over 0.3 × 10²¹ V/m² that passed our other checks, our DFT code's and VASP's sizes differed by over a quarter at 17 of 48 sites of Ni, against 4% of the sites of most other elements.", "At Ni, a coarser mesh of k-points may change the gradient by up to a quarter, or by 0.04 × 10²¹ V/m² where it is small."]}, "run_times": {"this_property": ["Our DFT code, r²SCAN single point with electric field gradients (6 atoms, 4,500 k-points, spin-polarised): 64 s on 16 vCPUs (Intel Xeon).", "Our DFT code, r²SCAN single point with electric field gradients on a coarser k-mesh as a check (6 atoms, 2,304 k-points, spin-polarised): 2.5 min on 4 vCPUs (Intel Xeon).", "Our DFT code, r²SCAN single point (6 atoms, 972 k-points, spin-polarised): 50 s on 4 vCPUs (Intel Xeon).", "Together these used 30 vCPU-minutes."]}}